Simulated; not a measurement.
{"formula": "CaSn2O5", "space_group": "P-1", "property": "surface energy and band edges", "of": {"face": "(0 1 0)", "termination": "O, with O at 0.21 Å and Ca at 0.38 Å beneath it as cut"}, "method": {"name": "r²SCAN on a slab, with HSE06 for the band edges that are marked so", "program": "dft", "known_error": "In our tests on ten faces, ionisation energies were on average 0.4 eV off in HSE06 and 0.8 in r²SCAN, and up to 1.1 and 1.7 too low (MgO), and seven faces' affinities 0.3 and 0.4 eV off on average, and up to 0.9 and 1.2; the surface energy is untested."}, "notes": ["The band edges are the crystal's own, and leave out the face's states in the gap.", "The cut breaks 5.0 Ca–O (2.20 Å) and 5.0 Sn–O (1.99 Å) bonds per nm², for the two new faces together.", "The slab is bare and stoichiometric. A learned potential (PET-OMat) chose its cut and starting positions, from which r²SCAN relaxed it, with its middle held. A reconstruction may have been missed.", "The values leave out spin–orbit coupling.", "The remaining notes are on the crystal's structure and ground state.", "The gap of an oxide of Zn, Cd, In or tetravalent Sn in r²SCAN is often half the real one."], "caution": "Some of these results are doubtful; see the notes after them.", "values": {"surface_energy_J_per_m2": 1.34, "ionisation_energy_eV": 6.7, "electron_affinity_eV": 4.2, "ionisation_energy_hse06_eV": 7.49, "electron_affinity_hse06_eV": 3.99, "gap_at_face_eV": 1.27, "filled_surface_states_above_valence_top_eV": 1.23, "tensile_surface_stress_averaged_over_directions_N_per_m": -0.4, "outer_atoms_move_out_from_slab_middle_A": {"O": -0.15}}, "structure": {"cell": {"a": 5.417, "b": 6.108, "c": 7.461, "alpha": 108.29, "beta": 92.13, "gamma": 114.24}, "sites": [["Ca", "2i", 0.3464, 0.7024, 0.2499], ["Sn", "1a", 0, 0, 0], ["Sn", "1b", 0, 0, 0.5], ["Sn", "2i", 0.3706, 0.7363, 0.7628], ["O", "2i", 0.0256, 0.669, 0.871], ["O", "2i", 0.2032, 0.0309, 0.2626], ["O", "2i", 0.263, 0.8581, 0.5656], ["O", "2i", 0.3036, 0.371, 0.6477], ["O", "2i", 0.407, 0.1786, 0.9767]], "relaxed_in": "r²SCAN", "starting_structure": "a guess, made by putting other elements into another crystal's structure, and relaxing or resizing it with learned potentials", "slab": {"atoms": 48, "thickness_A": 15.6, "surface_cell": {"a": 5.42, "b": 7.46, "gamma": 87.9}}}, "ground_state": {"method": "r²SCAN", "program": "dft", "energy_above_hull_meV_per_atom": 68, "magnetic_order": "none"}, "notes_on_the_results": {"notes": ["The surface stress isn't converged with thickness: a thinner slab gives 0.2 N/m.", "The remaining notes are on the crystal's structure and ground state.", "Learned potentials relaxed some other structures of this formula and put them higher, and DFT didn't calculate them, so one may still be lower."]}, "run_times": {"this_property": ["The learned potential PET-OMat, first guess at the structure, which DFT may not use (16 atoms): 13 s on 4 vCPUs (AMD EPYC).", "The learned potential PET-OMat, screening and relaxations of candidate slabs, 3 runs (at most 128 atoms): from 2.0 min (1 face) to 16 min (19 faces) on 16 vCPUs (AMD EPYC), summing to 21 min.", "r²SCAN relaxation in a fixed cell, 8 runs (cell with vacuum): from 16 s (32 atoms, 9 k-points, 5 steps) to 70 s (96 atoms, 6 k-points, 7 steps) on 16 vCPUs (AMD EPYC), summing to 4.6 min.", "r²SCAN single point, 12 runs: from 12 s (32 atoms, 48 k-points) to 52 s (64 atoms, 12 k-points, cell with vacuum) on 16 vCPUs (AMD EPYC), summing to 5.3 min.", "r²SCAN single point, 5 runs: from 17 s (16 atoms, 4×4×4 k-mesh) to 28 s (32 atoms, 6 k-points, cell with vacuum) on 4 vCPUs (AMD EPYC), summing to 1.8 min.", "r²SCAN single point with band energies, 4 runs (cell with vacuum): from 43 s (48 atoms, 12 k-points, bands at 29 k-points) to 1.9 min (96 atoms, 12 k-points, bands at 17 k-points) on 16 vCPUs (AMD EPYC), summing to 5.3 min.", "r²SCAN single point with band energies, 2 runs (16 atoms, bands at 1 k-point): 14 s (48 k-points) and 16 s (60 k-points) on 4 vCPUs (AMD EPYC).", "HSE06 single point with band energies (16 atoms, 60 k-points, bands at 4 k-points): 30 s on 16 vCPUs (AMD EPYC).", "HSE06 single point, 4 runs (cell with vacuum): from 36 s (32 atoms, 6 k-points) to 89 s (64 atoms, 4 k-points) on 16 vCPUs (AMD EPYC), summing to 4.0 min.", "Together these used 11 vCPU-hours.", "These runs were for 4 cuts of its faces together."]}}